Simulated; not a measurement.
{"formula": "Cs2W3O9(TeO3)", "space_group": "P6_3", "property": "the elastic constants, and the bulk, shear and Young's moduli", "method": {"name": "small strains, starting from the crystal as relaxed in PBEsol", "program": "our DFT code", "run_in": "PBEsol", "as_run": ["Our DFT code strained the relaxed crystal, in PBEsol."], "by_quantity": ["bulk modulus: PBEsol, Hill's mean"], "in_general": "The cell is strained slightly along each independent direction, its atoms are relaxed, and the elastic constants are read from the stresses, in the ground state's own method and magnetic order. The moduli are Hill's means for a dense polycrystal at 0 K. They say how a perfect crystal gives at first, and nothing of when it yields or breaks. Our DFT code, VASP or ABINIT gives the forces and stresses, and our own scripts fit the constants to them. Outside our DFT code they also relax the atoms, and they correct VASP's stress for its cutoff."}, "notes": ["Our DFT code strained the relaxed crystal, in PBEsol."], "caution": "Some of these results are doubtful; see the notes after them.", "structure": {"cell": {"a": 7.338, "c": 12.352}, "sites": [["Cs", "2b", "1/3", "2/3", 0], ["Cs", "2b", "1/3", "2/3", 0.3638], ["W", "6c", 0.1485, 0.3376, 0.6655], ["Te", "2a", 0, 0, 0.4265], ["O", "6c", 0.0908, 0.5488, 0.6298], ["O", "6c", 0.1212, 0.2472, 0.1741], ["O", "6c", 0.1268, 0.864, 0.5005], ["O", "6c", 0.1929, 0.3828, 0.8052]], "relaxed_in": "PBEsol", "starting_structure": "a measured one from the Crystallography Open Database"}, "values": {"bulk_modulus_in_GPa": 55, "shear_modulus_in_GPa": 28, "Young's_modulus_in_GPa": 72}, "notes_on_the_results": {"notes": ["Elastic constants in GPa (atoms relaxed under strains of about 1%, x along a and y in the plane of a and b): C₁₁ = 159, C₁₂ = 60.9, C₁₃ = 28.5, C₃₃ = 47.2, C₄₄ = 15.7.", "A polycrystal, by Hill's mean: bulk modulus 55.3 GPa, shear modulus 28.0 GPa, Young's modulus 71.8 GPa, Poisson's ratio 0.28. The crystal is so anisotropic that the mean is only a rough guide, since Reuss's and Voigt's bounds put the bulk modulus between 43.7 and 66.8 GPa and the shear modulus between 23.4 and 32.6 GPa."]}, "run_times": {"this_calculation": ["Our DFT code, PBEsol relaxation in a fixed cell for the elastic constants, 5 runs (36 atoms, 48 k-points): from 11 s (2 steps) to 2.1 min (8 steps) on 16 vCPUs, summing to 4.7 min."]}}